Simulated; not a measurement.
{"property": "binding energies and charge levels of a defect pair", "host": "wurtzite ZnO", "formula": "ZnO", "space_group": "P6_3mc", "defect": "S on a site of O next to an interstitial Zn", "symbol": "S_O–Zn_i", "method": "The defects' values and the gaps are calculated by DFT, and not measured. The main ones are the hybrid HSE06's, with PBE0's and r²SCAN's beside them where those were obtained. The program is the DFT code, a plane-wave PAW code, at 420 eV, with one mean-value k-point in each supercell. In every functional the cell is held at r²SCAN's lattice, and the host's sites and the distances between them are r²SCAN's. At each charge r²SCAN relaxed many starts in the small cell (sites, bonds made or broken, spins and random moves), and the best of those in the main cell. HSE06 then relaxed the best few at the charges that might be stable, with further starts where a carrier might settle on one atom. PBE0, whose gap is wider, relaxed HSE06's lowest states again. Charged cells have Kumagai and Oba's correction (Phys. Rev. B 89, 195205), by our own code, with the static permittivity. Band edges are the perfect crystal's in the same functional, a hybrid's from a coarse mesh plus r²SCAN's change to a fine one, and they aren't shifted to the measured gap. As a check of the size, r²SCAN's lowest structures were relaxed again in the large cell. There is no spin–orbit coupling, dispersion term or vibrational energy. Each run's spin is collinear and fixed. Open shells with no net spin were tried only on dangling bonds in a covalent crystal, or where some moments had turned over by themselves. Holes on separate anions were mostly tried only with parallel spins, so their net spin is undecided.", "known_error": "Against 60 measured levels of pairs, most of them in Si and none a deep one in an oxide, this method's HSE06 missed by 0.09 eV on average and by at most 0.42, so close levels or spins may be in the wrong order, and 14 of the 60 came out metastable or at or beyond a band's edge. Against 18 measured binding energies HSE06 missed by 0.21 eV on average and by at most 0.74, nearly always binding too strongly. Other functionals' values weren't checked against measurements. Levels in wide-gap oxides and nitrides are probably less sure, since they move with the share of exact exchange. The large cell moved about 95% of r²SCAN's levels and bindings by 0.09 eV or less, though it tends to move a layered host's further. Searching 61 defects again, with three times the random moves, found a lower state in HSE06 for 5 of them, by 0.2 to 0.5 eV, and at 7 of 183 stable charges.", "definitions": "The two parts are nearest neighbours of their kinds of site, and an interstitial lies beside its partner or on an atom beside it. A binding energy is the separate parts' energy less the pair's, so it's positive where they attract. At a fixed charge the parts share it in the cheapest way that their counted states allow, which may leave a hole (h⁺) or an electron (e⁻) to the crystal. At a given Fermi level each has its own stable charge, and electrons come and go at that level. A neutral defect is the lowest of its neutral state and its charged ones with their carriers given to the crystal, at the band's edge or self-trapped. Each charge has the lowest sites, shape and spin that were found for it, so a level may join states on unlike sites. Levels are thermodynamic. Stable charges, structures and unlabelled values are HSE06's. A level at or just beyond an edge is of a localised state, and may lie inside the real gap, above all where HSE06's is too narrow. Another functional's values are for the same charges, from its own valence band, and may lie outside its own gap. They're left out where no such state was obtained in it, or its lowest isn't counted. A state isn't counted if a carrier has over 30% of its weight spread on the far half of the atoms, so shallow, hydrogen-like levels are missing, and such a donor or acceptor shows as charged across the gap. Nor is one in which the host breaks down at an extreme charge, by joining its anions with more holes than the parts bring or by further atoms leaving their sites, though most that have a milder charge's shape do count, as do most pairs with v_O at +2. Such states weren't searched in full. A state's energy is its cell's less the perfect cell's, with its electrons exchanged at the valence band's top and no reservoir for its atoms. Its nearest atoms are in Å from its middle. An atom's moment is the spin in its share of the cell, which can be a neighbour's dangling bond's. A small v is a vacancy.", "notes_with_values_in_HSE06_unless_they_name_another_method": ["Some of these results are doubtful; see the notes after them."], "band_gap_eV": {"HSE06": 2.53, "PBE0": 3.21, "r2SCAN": 1.24}, "binding_energies": {"at_fixed_charge": [{"reaction": "S_O(0) + Zn_i(+2) → S_O–Zn_i(+2)", "binding_eV": {"HSE06": 0.24, "PBE0": 0.24, "r2SCAN": 0.19, "r2SCAN_in_the_large_cell": 0.22}}], "by_fermi_level_in_HSE06": [{"fermi_level": "the valence band's top", "reaction": "S_O(+2) + Zn_i(+2) + 2 e⁻ → S_O–Zn_i(+2)", "binding_eV": {"HSE06": 0.07}}, {"fermi_level": "mid-gap", "reaction": "S_O(0) + Zn_i(+2) → S_O–Zn_i(+2)", "binding_eV": {"HSE06": 0.24}}, {"fermi_level": "the conduction band's bottom", "reaction": "S_O(0) + Zn_i(+2) → S_O–Zn_i(+2)", "binding_eV": {"HSE06": 0.24}}], "between_neutral_defects_in_HSE06": {"binding_eV": {"HSE06": 0.24}, "with_their_carriers_in_the_crystal": ["S_O–Zn_i(+2)", "Zn_i(+2)"]}}, "stable_charges_in_HSE06": [2], "charge_transition_levels": [], "parts_alone": {"S_O": {"stable_charges_in_HSE06": [2, 0], "charge_transition_levels": [{"transition": "(+2/0)", "above_valence_band_eV": {"HSE06": 0.08, "PBE0": 0.45}, "below_conduction_band_in_HSE06_eV": 2.45}], "levels_of_metastable_charges_between": [{"transition": "(+2/+1)", "above_valence_band_eV": {"HSE06": 0.19, "PBE0": 0.58}, "below_conduction_band_in_HSE06_eV": 2.34}]}, "Zn_i": {"stable_charges_in_HSE06": [2], "charge_transition_levels": []}}, "states": [{"method": "HSE06", "charge": 4, "stable_for_fermi_levels_eV": null, "net_spin_μB": 0, "structure": "One O lies between the sites, with 1 S at 1.69 Å and 3 Zn at 2.01 to 2.36 Å. One Zn lies between the sites, with 5 O at 2.02 to 2.52 Å, 6 Zn at 2.43 to 2.74 Å and 1 S at 2.47 Å. One S lies 0.47 Å from a 4-fold site of O, with 1 O at 1.69 Å and 5 Zn at 2.46 to 2.68 Å. A 4-fold site of O is empty, 1.10 Å from the O, 4.53 Å from the Zn and 2.78 Å from the S. Of the host's other atoms, these have drawn together: Zn–O from 3.23 to 2.18 Å.", "energy_eV": {"HSE06": -3655.504}, "of_which_Kumagai_Oba_correction_eV": 3.383}, {"method": "HSE06", "charge": 2, "stable_for_fermi_levels_eV": [0.0, 2.53], "net_spin_μB": 0, "structure": "One Zn lies between the sites, with 5 O at 2.00 to 2.51 Å, 1 S at 2.40 Å and 6 Zn at 2.46 to 2.69 Å. One S lies on a 4-fold site of O, with 5 Zn at 2.28 to 2.40 Å. Those two atoms are 2.40 Å apart.", "energy_eV": {"HSE06": -3656.592}, "of_which_Kumagai_Oba_correction_eV": 1.117, "nearest_atoms": ["Zn 0.76 -0.44 0.82", "S -0.76 0.44 -0.82", "O 2.32 -1.34 1.68", "O -0.73 -1.42 1.78", "O 0.85 1.34 1.78", "Zn -2.64 1.52 -0.10", "Zn -0.80 0.46 -3.13", "Zn 1.07 1.76 -0.27", "Zn -0.98 -1.82 -0.27", "Zn 2.61 -1.51 -0.42", "O 2.46 0.45 -0.79", "O 0.84 -2.36 -0.80", "Zn -0.95 0.55 2.52", "Zn 2.57 0.52 2.54", "Zn 0.82 -2.50 2.53"], "next_state_found": {"method": "HSE06", "higher_by_eV": {"HSE06": 0.03}, "net_spin_μB": 0, "structure": "One Zn lies between the sites, with 4 O at 1.85 to 2.13 Å and 3 Zn at 2.48 to 2.73 Å. One S lies on a 4-fold site of O, with 5 Zn at 2.28 to 2.37 Å. One Zn lies between the sites, with 4 O at 1.91 to 2.31 Å, 1 S at 2.37 Å and 5 Zn at 2.48 to 2.75 Å. A 4-fold site of Zn is empty, 1.01 Å from the Zn, 3.73 Å from the S and 1.65 Å from the Zn."}}], "search": {"charges_tried": [0, 1, 2, 3, 4], "r2SCAN_relaxations_in_the_small_cell": 346, "r2SCAN_relaxations_in_the_main_cell": 20, "HSE06_relaxations": 7}, "host_crystal": {"lattice": "relaxed in r²SCAN", "primitive_cell_Å": ["3.2351 0.0000 0.0000", "-1.6176 2.8017 0.0000", "0.0000 0.0000 5.2112"], "atoms_Å": ["Zn 0.0000 1.8678 5.2096", "Zn 1.6176 0.9339 2.6040", "O 0.0000 1.8678 1.9767", "O 1.6176 0.9339 4.5823"], "static_permittivity_in_r2SCAN_xx_yy_zz": [8.8, 8.8, 9.7], "supercells": {"small": {"atoms": 72, "nearest_image_Å": 10}, "main": {"atoms": 140, "nearest_image_Å": 12.4, "matrix": [[2, 4, -1], [1, -3, -1], [-4, -3, -1]], "k_point": [0.23, -0.23, 0.25]}, "large": {"atoms": 280, "nearest_image_Å": 16}}}, "notes_on_the_results": {"notes_with_values_in_HSE06_unless_they_name_another_method": ["S_O(+2) has more of the host's atoms off their sites than at 0, so its further carriers may be held by the rearranged host as much as by the defect."]}, "run_times": ["search of many r²SCAN relaxations, four at a time, in the small cell, 8 runs (72 to 73 atoms): 784 to 1,530 s each on 16 vCPUs (AMD EPYC).", "r²SCAN relaxation, in the main cell, 21 runs: 40 to 331 s each on 8 vCPUs (AMD EPYC, Intel Xeon).", "HSE06 band edges, in the primitive cell (4 atoms): 8 s on 32 vCPUs (AMD EPYC).", "r²SCAN band edges, in the primitive cell, 2 runs (4 atoms): 5 to 10 s each on 32 vCPUs (AMD EPYC).", "HSE06 relaxation, in the main cell, 8 runs: 5 to 7 s each on one H100.", "r²SCAN relaxation, in the large cell: 57 s on 32 vCPUs (AMD EPYC).", "r²SCAN relaxation, in the large cell: 6 s on one H100.", "PBE0 relaxation, in the main cell, 2 runs: 5 s each on one H100.", "PBE0 band edges, in the primitive cell (4 atoms): 7 s on 32 vCPUs (AMD EPYC)."]}